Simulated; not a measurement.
{"formula": "La3Rh2AgIn3", "space_group": "P-62m", "property": "relaxed structure and formation energy", "method": {"name": "r²SCAN", "program": "dft", "known_error": "On alloys and other crystals with few anions or none in our tests, it missed measured formation enthalpies by 0.05 eV per atom and volumes by 1.5% on average. Its competing phases and elements may have used any of our builds. Put on one zero, their energies agreed within 0.13 meV per atom in nine of ten, but about one magnetic run in fifty ended in another state."}, "notes": ["A learned potential took the relaxation's first steps, and DFT finished it. No distortion of lower symmetry was looked for, except any that an order of spins or orbitals brings, so the crystal may be unstable against one.", "The hull is built from a list of measured and predicted phases of these elements, in the same method. Most of those were relaxed by a learned potential and then loosely by DFT, which in a few left the potential's cell as it was.", "In our tests the cohesive energies of 22 transition metals missed by 0.4 eV per atom on average, and a compound carries its elements' errors in proportion.", "The states at the Fermi level are averaged over about 0.1 eV.", "The formation energy is relative to double hcp La, fcc Rh, fcc Ag and tetragonal In.", "Our list of phases has no other structure of this formula, so none was compared."], "structure": {"cell": {"a": 7.696, "c": 4.211}, "sites": [["La", "3f", 0.4211, 0, 0], ["Rh", "2d", "1/3", "2/3", 0.5], ["Ag", "1a", 0, 0, 0], ["In", "3g", 0.7471, 0, 0.5]], "relaxed_in": "r²SCAN", "before_relaxation": {"source": "a calculated one from the Open Quantum Materials Database", "space_group": "P-62m", "cell": {"a": 7.735, "c": 4.216}, "sites": [["La", "3f", 0.4196, 0, 0], ["Rh", "2d", "1/3", "2/3", 0.5], ["Ag", "1a", 0, 0, 0], ["In", "3g", 0.7447, 0, 0.5]]}}, "values": {"formation_energy_eV_per_atom": -0.713, "energy_above_hull_meV_per_atom": 18, "cohesive_energy_eV_per_atom": 4.35, "band_gap_eV": 0.0, "states_at_fermi_level_per_eV_per_atom": 0.67, "unenhanced_sommerfeld_coefficient_mJ_per_K2_per_mol_of_atoms": 1.57, "density_g_per_cm3": 8.27, "volume_Å3_per_atom": 23.99, "magnetic_order": "none", "dimensions_of_bonding": 3, "is_polar": false, "nearest_neighbours_Å": {"Ag–In": 2.87, "Rh–In": 2.92, "La–Rh": 3.12}, "neighbours": {"La": "4 Rh at 3.12 Å, 1 Ag at 3.24 Å, 6 In (2 at 3.28 and 4 at 3.52 Å) and 4 La at 3.99 Å", "Rh": "3 In at 2.92 Å and 6 La at 3.12 Å", "Ag": "6 In at 2.87 Å and 3 La at 3.24 Å", "In": "2 Ag at 2.87 Å, 2 Rh at 2.92 Å, 6 La (2 at 3.28 and 4 at 3.52 Å) and 2 In at 3.37 Å"}, "lowest_mixture_of_other_formulas": [{"formula": "LaRhIn", "space_group": "Pnma", "share_of_atoms": 0.667, "formation_energy_eV_per_atom": -0.824, "structure_is_by_analogy": true}, {"formula": "LaAgIn", "space_group": "Imm2", "share_of_atoms": 0.333, "formation_energy_eV_per_atom": -0.546, "structure_is_from": "Alexandria"}], "energy_above_that_mixture_meV_per_atom": 18}, "notes_on_the_results": {"notes": ["The relaxed crystal is itself among the listed phases, one from OQMD.", "No lower state came from starting with parallel spins."]}, "run_times": {"relaxation_and_ground_state": ["The learned potential PET-MAD, first guess at the structure, which DFT may not use (9 atoms): 11 s on 4 vCPUs (AMD EPYC).", "r²SCAN single point, 5 runs (9 atoms): from 13 s (200 k-points, light settings) to 34 s (588 k-points) on 4 vCPUs (AMD EPYC), summing to 1.9 min.", "r²SCAN relaxation (9 atoms, 225 k-points, 5 steps): 36 s on 4 vCPUs (AMD EPYC).", "r²SCAN relaxation (9 atoms, 588 k-points, 6 steps): 19 s on 16 vCPUs (AMD EPYC).", "r²SCAN single point with band energies (9 atoms, 250 k-points, bands at 120 k-points): 15 s on 16 vCPUs (AMD EPYC).", "Together these used 20 vCPU-minutes."]}}